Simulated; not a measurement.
{"formula": "CaGa2P2", "space_group": "P6_3/mmc", "property": "point defect", "of": {"defect": "C on P's site"}, "method": {"name": "HSE06 supercell at one k-point, with the atoms held where r²SCAN left them after a search in PBEsol, and corrected for its size", "program": "VASP 6.6.1, with our DFT code for the band gap and the permittivities, and pydefect 0.10.1 for the correction", "known_error": "Only two deep acceptors' levels were checked, which were 0.06 and 0.13 eV deeper than measured."}, "notes": ["Charges from +1 to −1 were calculated, in a supercell of 70 atoms whose images lie 10.2 Å apart. There, at one mean-value k-point, away from Γ, VASP relaxed eight defect structures with PBEsol, and then, with r²SCAN, the best at each charge that the defect held. A relaxation stops, often at its first step in the second functional, once it is predicted to gain under 4 meV more in the first or 8 meV in the second, and that gain is counted. One that runs out of steps may have up to 50 meV left. The size correction (after Kumagai and Oba) uses a static permittivity of 15.1 to 18.1 by axis.", "Only the nearest neighbours are listed, so longer bonds may be left out.", "A shallow level's depth isn't the hybrid's own, since the model takes its mass and permittivity from the study in r²SCAN."], "caution": "The crystal's structure or ground state is in some doubt; see the notes after the results.", "values": {"host_band_gap_eV": 0.76, "stable_charges": [0, -1], "transition_levels": [{"charges": "0/-1", "above_valence_band_eV": 0.01, "below_conduction_band_eV": 0.75, "kind": "shallow acceptor"}]}, "structure": {"cell": {"a": 3.84, "c": 16.398}, "sites": [["Ca", "2a", 0, 0, 0], ["Ga", "4f", "1/3", "2/3", 0.1754], ["P", "4f", "1/3", "2/3", 0.6155]], "relaxed_in": "r²SCAN", "starting_structure": "a calculated one from the Materials Project"}, "ground_state": {"method": "r²SCAN", "program": "our DFT code", "energy_above_hull_meV_per_atom": 0, "magnetic_order": "none"}, "notes_on_the_results": {"notes": ["VASP then ran HSE06 on two of the defect's structures and on the perfect cell, with the atoms held. Those are the states that were stable in r²SCAN or might become so, and the hybrid hasn't tested any other charge. The valence-band top is the perfect cell's highest level, moved by r²SCAN's step from its k-point to the true top, and the gap of 0.8 eV is HSE06's by our DFT code.", "As the Fermi level rises through the gap, the defect's charge goes from 0 to −1. (0/−1) is shallow: no deeper state of its hole was found, and a hydrogen-like model with a calculated band mass of 0.19 free-electron masses binds it by roughly 0.01 eV. No positive state was found to be stable in the gap.", "Counting from the valence-band top, the study from r²SCAN's energies, in the same gap, has (0/−1) shallow, about 0.01 eV from the valence-band top by a hydrogen-like model.", "At a charge of −1, it has 3 Ga at 2.11 Å and 3 Ca at 2.66 Å, where P had 3 Ga at 2.43 Å and 3 Ca at 2.92 Å.", "The remaining notes are on the crystal's structure and ground state.", "In r²SCAN, a gap as narrow as this crystal's is often half the real one, or less."]}, "run_times": {"this_property": ["Our DFT code, r²SCAN single point (10 atoms, 72 k-points): 7 s on 4 vCPUs (Intel Xeon Platinum 8488C).", "Our DFT code, HSE06 single point with band energies (10 atoms, 98 k-points, bands at 1 k-point): 38 s on 16 vCPUs (Intel Xeon).", "Our DFT code, r²SCAN single point with band energies (10 atoms, 128 k-points, bands at 4 k-points): 11 s on 4 vCPUs (Intel Xeon Platinum 8259CL).", "Our DFT code, r²SCAN DFPT Γ-point phonons, permittivity and Born charges with their ground state (10 atoms, 128 k-points, 784-point k-mesh for the density and further k-points of its own for the field's response): 45 s on 16 vCPUs (AMD EPYC).", "pydefect, finite-size charge corrections, 9 runs: 2 to 3 s each on 4 vCPUs, summing to 23 s.", "Its runs, timed or not, include those on the perfect crystal, and the semilocal search for the defect's structures."]}}